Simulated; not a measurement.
{"formula": "Pb2(BO3)Br", "space_group": "P321", "property": "point defect", "of": {"defect": "F on O's site"}, "method": {"name": "HSE06 supercell at one k-point, with the atoms held where r²SCAN left them after a search in PBEsol, and corrected for its size", "program": "VASP 6.6.1, with our DFT code for the band gap and the permittivities, and pydefect 0.10.1 for the correction"}, "notes": ["Charges from +1 to −3 were calculated, in a supercell of 56 atoms whose images lie 10.0 Å apart. There, at one mean-value k-point, away from Γ, VASP relaxed 18 defect structures with PBEsol, and then, with r²SCAN, the best at each charge that the defect held. A relaxation stops, often at its first step in the second functional, once it is predicted to gain under 4 meV more in the first or 8 meV in the second, and that gain is counted. One that runs out of steps may have up to 50 meV left. The size correction (after Kumagai and Oba) uses a static permittivity of 10.9 to 14.5 by axis.", "The study in r²SCAN has these doubts. A charge more negative than −1 would be unusual for this defect, and isn't counted. Its last electrons may be trapped on the host's atoms beside it. Whether a charge more negative than −1 is stable isn't known, since that turns on an energy that this method can't give. The hybrid ran only on its structures, so a level beside a charge of −2 isn't settled here either.", "The remaining notes are on the crystal's structure and ground state.", "The gap in r²SCAN is typically 20 to 30% too narrow, by our tests.", "With spin–orbit coupling a gap in r²SCAN is usually too narrow, so it needn't be nearer the real one than the gap without."], "caution": "Some of these results are doubtful; see the notes after them.", "values": {"host_band_gap_eV": 4.29, "stable_charges": [1, 0, -1], "further_charges_may_be_stable": true, "transition_levels": [{"charges": "+1/0", "above_valence_band_eV": 3.51, "below_conduction_band_eV": 0.78}, {"charges": "0/-1", "above_valence_band_eV": 3.55, "below_conduction_band_eV": 0.74}]}, "structure": {"cell": {"a": 4.99, "c": 6.79}, "sites": [["Pb", "2d", "1/3", "2/3", 0.21], ["B", "1a", 0, 0, 0], ["O", "3e", 0.7238, 0, 0], ["Br", "1b", 0, 0, 0.5]], "relaxed_in": "r²SCAN", "starting_structure": "a calculated one from the Open Quantum Materials Database"}, "ground_state": {"method": "r²SCAN", "program": "our DFT code", "energy_above_hull_meV_per_atom": 0, "magnetic_order": "none"}, "notes_on_the_results": {"notes": ["VASP then ran HSE06 on five of the defect's structures and on the perfect cell, with the atoms held. Those are the states that were stable in r²SCAN or might become so, and the hybrid hasn't tested any other charge. The valence-band top is the perfect cell's highest level, moved by r²SCAN's step from its k-point to the true top, and the gap of 4.3 eV is HSE06's by our DFT code. These values leave out spin–orbit coupling, which narrows the ground state's gap by 0.37 eV.", "As the Fermi level rises through the gap, the defect's charge seems to go from +1 to 0, then −1, then −2, then −3. (+1/0) lies 3.51 eV above the valence-band top and 0.78 eV below the conduction-band bottom. (0/−1) lies 3.55 eV above the valence-band top and 0.74 eV below the conduction-band bottom. (−1/−2) isn't settled, and came out 4.17 eV above the valence-band top and 0.11 eV below the conduction-band bottom. (−2/−3) isn't settled, and came out 4.21 eV above the valence-band top and 0.08 eV below the conduction-band bottom.", "Counting from the valence-band top, the study from r²SCAN's energies, in the same gap, has (+1/−1) at 3.36 eV; (−1/−2) at 4.09 eV; (−2/−3) at 4.19 eV. Not all of that study's levels are settled.", "At a charge of +1, it has 1 B at 1.43 Å, where O had 1 B at 1.38 Å. At a charge of 0, with one unpaired electron and 65% of the atoms' spin on one Pb, it has 1 B at 1.41 Å, where O had 1 B at 1.38 Å, and one Pb atom has moved 0.9 Å away from the defect's site. At a charge of −1, it has 4 Pb at 2.58 to 3.13 Å and 2 O at 2.79 to 2.84 Å, where O had 1 B at 1.38 Å and 2 Pb at 2.31 Å (of which 1 B is now 3.33 Å away), and lies 2.6 Å off the site. At a charge of −2, with one unpaired electron and 60% of the atoms' spin on two Pb, it has 3 Pb at 2.49 to 2.68 Å and 2 O at 2.78 to 3.02 Å, where O had 1 B at 1.38 Å, 1 Pb at 2.31 Å and 1 O at 3.16 Å (of which 1 B is now 3.40 Å away), and lies 2.7 Å off the site. At a charge of −3, it has 3 Pb at 2.38 to 2.76 Å and 1 O at 2.76 Å, where O had 1 B at 1.38 Å and 1 Pb at 2.31 Å (of which 1 B is now 3.44 Å away), and lies 2.9 Å off the site, and one Pb atom has moved 1.1 Å off its site.", "At a charge of −3 at least one starting structure didn't settle, or rearranged the whole cell, and is left out. That near the conduction-band bottom, and at so high a charge, (−1/−2) and (−2/−3) may not lie in the gap at all, given the error of the correction for the cell's size.", "At a charge of −1, −2 and −3 it has moved so far that it is really an interstitial beside a vacancy. Only the nearest neighbours are listed, so longer bonds may be left out.", "The charge 0 is stable by only 0.02 eV, which is within this method's error, so it may not be stable at all. In such a compound of Pb, HSE06's gap may be too wide as well as too narrow, and the levels' depths err with it."], "on_the_method": {"known_error": "Twenty donors' levels were 0.13 eV from measured ones on average, but the eight deeper than 0.1 eV were 0.3 off and the worst 1.2."}}, "run_times": {"this_property": ["Our DFT code, r²SCAN single point, 2 runs (7 atoms): 6 s (100 k-points) and 17 s (288 k-points) on 4 vCPUs.", "Our DFT code, HSE06 single point with band energies (7 atoms, 36 k-points, bands at 1 k-point): 14 s on 16 vCPUs (AMD EPYC).", "Our DFT code, r²SCAN single point with band energies (7 atoms, 144 k-points, bands at 4 k-points): 11 s on 4 vCPUs (Intel Xeon).", "Our DFT code, r²SCAN DFPT Γ-point phonons, permittivity and Born charges with their ground state (7 atoms, 100 k-points, further k-points of its own for the field's response): 33 s on 16 vCPUs (Intel Xeon).", "pydefect, finite-size charge corrections, 23 runs: 2 to 4 s each on 4 vCPUs (AMD EPYC), summing to 62 s.", "Its runs, timed or not, include those on the perfect crystal, and the semilocal search for the defect's structures."]}}